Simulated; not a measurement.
{"film": "amorphous In–Ga–Zn oxide (In:Ga:Zn = 1:4:1)", "defect": "an oxygen vacancy", "method": "Plane-wave PAW DFT in VASP 6.6.1, with the potentials In_d, Ga_d_GW, Zn, O and H, at 450 eV, in a periodic amorphous cell of about 72 metal atoms, made self-consistent at the one k-point (¼, ¼, ¼). Each run begins with a rough one in PBEsol, which in a charged cell gives a BRMIX warning, as it starts from neutral atoms. Every run is a single point at a structure that r²SCAN relaxed in our DFT code, in a cell that a learned potential had quenched. A defect's structure is a minimum from a search about one site. It needn't be the lowest there, nor its charge the stable one. The cell has one defect for about 100 O, and a uniform background cancels any charge. Its O are matched to the perfect film's by the least movement, which also names any vacant site, and a distance from the defect is from the nearest of that site and its H. r²SCAN and LAK are meta-GGAs, and HSE06 is a screened hybrid. A quadrupole coupling, as NMR sees it, is C_Q = eQV_zz/h, where V_zz is the largest principal value in size of the electric field gradient at the nucleus, with the atoms at rest and no spin. η is that tensor's asymmetry, from 0 to 1, and near 1 the sign of C_Q means little. Q is 2.85783 for ²H, −25.58 for ¹⁷O, 772 for ¹¹⁵In, 107 for ⁷¹Ga and 122 for ⁶⁷Zn, in mb (Pyykkö, Mol. Phys. 116, 1328, 2018), the last good to 8%. The cores are frozen, so their polarisation is left out. The atoms described are any H, any hydroxyl's O, the nearest metal to any H on metal and, where electrons are trapped, the nearby metal or pair of metals whose spheres gain most s electrons in r²SCAN. Beside an H, those must also match the metals that hold the electrons in our DFT code. If that leaves no O or no metal, the most changed one is added, which is that within 4 Å whose 1s level the defect moves most, up or down. In, Ga and Zn count as bonded to O within 2.65, 2.35 and 2.5 Å, and to H within 2.45, 2.2 and 2.25, and H to O within 1.3.", "film's_making": "The film is modelled by 8 cubic, periodic and stoichiometric cells of 174 atoms, with no surface and no hydrogen of their own. A learned potential cooled each from a melt, at 10 K/ps from 1,900 to 700 K, at no pressure. r²SCAN relaxed the cells to zero pressure, though a cube keeps a shear stress of about 1 GPa, and aged them: it put a vacancy (neutral, and +2) or a proton at each O, or a hydride beside each metal atom, relaxed, undid that and relaxed again, and kept any form that was over 0.04 eV lower with no O–O or metal–metal bond. A wider search can still find lower ones. A sputtered or ALD film isn't made so, and its structure may differ.", "known_errors": "Against PySCF's r²SCAN with all electrons in 11 small molecules, the gradients at In, Ga and Zn were on average 10 to 12% too small with the usual potentials, and 2 to 4% with semicore ones, which free the next s and p shells. With either they were about 4% too small at O, and 3% too large at H. In four cells of amorphous InGaZnO₄, semicore potentials raised In's by 10%, Ga's by 9% and Zn's by 4%. No value here is corrected for that. In five defects' cells with the usual potentials, a cutoff of 600 eV or four k-points moved an element's in r²SCAN by under 1% on average. No larger cell was tried, and no second code has repeated a film.", "lab_check": "Against seven measured couplings of Zn, Ga and O in crystalline oxides and hydroxides, r²SCAN's median miss was 20%, which misses our bar of 15%, LAK's 20% and HSE06's 18%. r²SCAN's were 20 to 26% too small at three Ga, 43% at the one Zn, and up to 17% too large at three O. With semicore potentials, which we tried afterwards, its median miss was 18%. We found none at In or H, or in a film.", "series": "Quadrupole couplings: oxygen vacancies in amorphous In–Ga–Zn oxide (In:Ga:Zn = 1:4:1)", "cell": {"name": "cell 5, site 133", "atoms_with_no_defect": "In12 Ga48 Zn12 O102", "side_Å": 12.86, "film's_density_g/cm³": 5.53}, "charge": "+2", "metals_about_the_vacant_site_in_the_perfect_film": "Ga2Zn", "atoms_within_4_Å_of_the_defect_or_described_below,_by_their_numbers_in_this_cell,_xyz_in_Å": "the vacant site: 0.00 0.00 0.00; Ga 55: -2.07 0.98 -0.39; Zn 66: -1.38 -1.76 0.83; O 110: -2.07 0.07 1.20; Ga 51: 2.22 -0.13 -1.42; O 91: -1.54 -1.96 -1.11; O 109: 2.70 0.75 0.10; O 132: -1.70 1.00 -2.18; O 169: 1.05 0.30 -2.74; O 163: -1.44 2.63 0.19; O 75: 0.40 -2.85 0.95; O 160: 2.19 -1.95 -1.35; Ga 59: -0.18 1.66 -3.02; O 146: 1.98 1.18 2.77; Ga 40: 1.23 -2.30 2.49; Ga 31: 3.16 0.13 1.77; Ga 58: 1.54 -3.39 -0.43; O 126: 2.91 -1.68 1.89; O 147: 0.41 -1.22 3.67; Zn 70: -0.86 -2.52 -2.84; In 9: -1.28 2.95 2.26; Ga 54: 0.60 0.55 3.86", "nuclei": [{"nucleus": "¹⁷O of atom 110", "is": "the most changed O within 4 Å", "neighbours_(and_how_many_O_each_metal_has)": "Ga at 1.83 Å (4 O), Ga at 1.90 Å (4 O), Zn at 2.00 Å (4 O)", "from_the_defect_Å": 2.4, "in_the_perfect_film": "Ga at 1.81 Å (4 O), Ga at 1.88 Å (5 O), Zn at 2.07 Å (5 O)", "moved_from_there_Å": 0.17, "in_the_perfect_film_in_r²SCAN": {"C_Q_MHz": -4.72, "η": 0.78}, "C_Q_MHz": {"r²SCAN": 5.08, "LAK": 4.78, "HSE06": 5.22}, "η": {"r²SCAN": 0.75, "LAK": 0.78, "HSE06": 0.75}}, {"nucleus": "⁷¹Ga of atom 55", "is": "the most changed metal within 4 Å", "neighbours": "O at 1.83, 1.83, 1.86 and 1.92 Å; nearest metal Ga at 2.74 Å", "from_the_defect_Å": 2.32, "in_the_perfect_film": "O at 1.88, 1.90, 1.90, 1.90 and 2.16 Å; nearest metal Zn at 2.72 Å", "moved_from_there_Å": 0.43, "in_the_perfect_film_in_r²SCAN": {"C_Q_MHz": -16.3, "η": 0.82}, "C_Q_MHz": {"r²SCAN": 31.3, "LAK": 31.3, "HSE06": 32.4}, "η": {"r²SCAN": 0.66, "LAK": 0.67, "HSE06": 0.68}}], "other_atoms_within_4_Å": {"columns": "the atom (and its neighbours), its distance from the defect in Å, C_Q in MHz in the perfect film in r²SCAN, the same here in r²SCAN, LAK and HSE06, and η here in r²SCAN", "rows": ["Zn 66 (4 O, was 5 O) 2.39 17.6 32.9 33.7 33.2 0.50", "Ga 51 (4 O) 2.64 10.9 23.6 23.7 24.6 0.77", "O 91 (GaZn2) 2.73 4.66 5.06 4.80 5.22 0.49", "O 109 (Ga3) 2.81 5.70 4.99 4.55 5.18 0.68", "O 132 (Ga3Zn) 2.94 3.92 4.44 4.20 4.58 0.81", "O 169 (Ga3, was InGa3) 2.95 3.85 4.68 4.42 4.83 0.61", "O 163 (InGa2) 3.00 5.53 4.88 4.44 5.12 0.23", "O 75 (Ga2Zn2) 3.03 -2.72 -2.45 -2.29 -2.59 0.97", "O 160 (Ga2Zn) 3.23 5.83 5.82 5.48 5.99 0.83", "Ga 59 (4 O) 3.45 19.5 -20.0 -20.0 -21.0 0.89", "O 146 (Ga3) 3.60 5.76 5.66 5.20 5.90 0.15", "Ga 40 (4 O) 3.61 -16.9 -15.4 -15.5 -16.1 0.39", "Ga 31 (4 O) 3.62 -8.6 6.9 7.0 7.4 0.85", "Ga 58 (4 O) 3.75 11.1 11.3 11.3 11.8 0.52", "O 126 (InGa2) 3.85 6.12 6.08 5.69 6.29 0.06", "O 147 (Ga2Zn) 3.89 5.15 5.07 4.80 5.20 0.77", "Zn 70 (4 O) 3.89 -29.7 -28.8 -29.0 -30.2 0.56", "In 9 (5 O) 3.93 -266 -218 -217 -230 0.44", "Ga 54 (4 O) 3.95 -21.1 -21.2 -21.1 -22.0 0.52"]}, "run_times": ["r²SCAN ground state, with core levels and field gradients, in VASP, 2 runs (173 to 174 atoms): 490 to 514 s each on 16 vCPUs (Intel Xeon).", "LAK ground state, with core levels and field gradients, in VASP (173 atoms): 831 s on 16 vCPUs (AMD EPYC).", "HSE06 ground state, with core levels and field gradients, in VASP (173 atoms): 3,481 s on 16 vCPUs (AMD EPYC)."]}